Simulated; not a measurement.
{"formula": "LiYF4", "space_group": "I4_1/a", "property": "orbital make-up of the electronic states", "method": {"name": "r²SCAN, with Löwdin's projections of the states", "program": "our DFT code", "known_error": "In our tests on 61 crystals, our DFT code and VASP agreed within 0.05 eV on a centre and 1 point on a share nine times in ten, but another choice of orbitals often changes a share by 10 to 60% of itself, and typically moves a centre by 0.1 eV, or by 0.3 for an early metal's d and 0.7 for a metal's p."}, "notes": ["Our DFT code projects the states on free atoms' orbitals, made orthogonal by Löwdin's method, and our own script averages over energy, so counts and shares are approximate.", "A shell's centre is the mean energy of the middle 80% of its filled states, over all its element's atoms, and its marks are the means around their 10% and 90% points. Its count includes its share of the bonds, so a formally empty shell has one too.", "What a shell has below the lowest energy that is counted, as in the 2s bands of N, O and F, is left out, so its count can be short.", "Energies are from the valence-band top, and states are counted down to −12 eV. A shell may have gaps between its marks, so its centre is a mean and needn't be a level. Weight in a distant band can pull a mark far out, and the centre too.", "The shares of the highest filled and the lowest empty state are means over any states that are degenerate with them. Those within 0.3 eV can differ, since a flatter band nearby can outweigh that state.", "The rest of the states lies in shells that aren't named, such as most elements' outer s, or in no orbital, as between the atoms. At the lowest empty state it is so large that the named shells are a poor description. Most metals' empty p shells aren't projected on, so their neighbours' counts and shares take in part of that weight.", "The d shell of Y is wide enough to take in part of the neighbours' states, so its weight in the filled states can be too high.", "The remaining notes are on the crystal's structure and ground state.", "The gap of a halide in r²SCAN is typically 25 to 35% too narrow, by our tests."], "caution": "The crystal's structure or ground state is in some doubt; see the notes after the results.", "values": {"filled_shells": {"Y 4d": {"electrons_per_atom": 0.9, "centre_eV": -2.02, "lower_mark_eV": -2.6, "upper_mark_eV": -0.9}, "F 2p": {"electrons_per_atom": 5.6, "centre_eV": -1.18, "lower_mark_eV": -2.4, "upper_mark_eV": -0.2}}, "shares_within_0.3_eV_of_the_valence_band_top_percent": {"F 2p": 99, "Y 4d": 1, "the rest": 1}, "shares_within_0.3_eV_of_the_conduction_band_bottom_percent": {"Y 4d": 89, "F 2p": 8, "the rest": 3}, "shares_of_the_highest_filled_state_percent": {"F 2p": 99}, "shares_of_the_lowest_empty_state_percent": {"Y 4d": 6, "F 2p": 1, "the rest": 93}}, "structure": {"origin_choice": 2, "cell": {"a": 5.158, "c": 10.73}, "sites": [["Li", "4a", 0, 0.25, 0.125], ["Y", "4b", 0, 0.25, 0.625], ["F", "16f", 0.1638, 0.0305, 0.794]], "relaxed_in": "r²SCAN", "starting_structure": "a measured one from the Crystallography Open Database"}, "ground_state": {"method": "r²SCAN", "program": "our DFT code", "energy_above_hull_meV_per_atom": 0, "magnetic_order": "none"}, "notes_on_the_results": {"notes": ["The remaining notes are on the crystal's structure and ground state.", "Learned potentials relaxed some other structures of this formula and put them higher, and DFT didn't calculate them, so one may still be lower."]}, "run_times": {"this_property": ["Our DFT code, r²SCAN single point with density of states (12 atoms, 6×6×6 k-mesh, 12×12×12 k-mesh for the density of states): 10 s on 16 vCPUs (AMD EPYC)."]}}